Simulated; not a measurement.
{"series": "Capture at the levels of Si_As–v_Ga in zinc-blende GaAs", "what_changes": "the charge", "about": "These values are gathered from the members' own records, and the series may have further members that aren't given here. A pair of members is compared in the methods that have both. The methods disagree on it if two put it in opposite orders, each by more than any stated margin, and it's otherwise too close to tell if one is within that margin. Signs are counted likewise. A percentage is null where the mean size is within the margin. Agreement between methods doesn't show that they're right.", "quantities": [{"quantity": "the level above the valence band, in eV", "methods_and_checks": ["DFT, in supercells of 120 to 224 sites, with the screened hybrid HSE06, r²SCAN with 1/ε∞ of exact exchange (DD-r²SCAN), the middle-range hybrid HISS and plain r²SCAN. Each has its own band edges and its own curves, along the line between the two charges' minima. A small v is a vacancy. HSE06's levels passed their lab check, missing 55 measured ones, mostly in Si, Ge and GaN, by 0.13 eV on average (10% of the gap), while HISS's and r²SCAN's failed it. HSE06's differences within a host missed by 0.14 eV, nearly their own mean size, its only three in oxides were about 0.4 eV too shallow, and no gate oxide or silicon nitride was checked."], "members": [{"member": "(0/-1)", "note": "-1 is never the stable charge. Its own record has further notes. In Si_As–v_Ga(0), Si has left its site. The search for starts, in HSE06 or r²SCAN, met a state well under its own lowest Si_As–v_Ga(0), at this charge or another, in which the host had rearranged further or another defect had formed. That state wasn't taken as a start.", "HSE06": 0.68, "DD-r²SCAN": 0.48, "r²SCAN": 0.26}, {"member": "(-1/-2)", "note": "-1 is never the stable charge.", "HSE06": 0.43, "DD-r²SCAN": 0.46, "r²SCAN": 0.32}, {"member": "(-2/-3)", "note": "Its own record has further notes.", "HSE06": 1.16, "DD-r²SCAN": 1.09, "HISS": 1.34, "r²SCAN": 0.92}], "agreement": {"margin": 0.03, "all methods": {"on_each_member's_sign": {"disagree": 0}}, "DD-r²SCAN against HSE06": {"on_each_member's_sign": {"disagree": 0}, "on_each_pair's_order": {"disagree": 0}, "mean_difference": -0.08, "mean_absolute_difference_as_percent_of_the_mean_size": 13.2, "mean_absolute_difference_in_changes_between_members_as_percent_of_their_mean_size": 31.5}, "r²SCAN against HSE06": {"on_each_member's_sign": {"disagree": 0}, "mean_difference": -0.257, "mean_absolute_difference_as_percent_of_the_mean_size": 33.9, "mean_absolute_difference_in_changes_between_members_as_percent_of_their_mean_size": 42.5}}}, {"quantity": "the mean of the two charges' relaxation energies, in eV", "methods_and_checks": ["DFT, in supercells of 120 to 224 sites, with the screened hybrid HSE06, r²SCAN with 1/ε∞ of exact exchange (DD-r²SCAN), the middle-range hybrid HISS and plain r²SCAN. Each has its own band edges and its own curves, along the line between the two charges' minima. A small v is a vacancy. These missed their lab check: 20 in HSE06, mostly in GaN, were too large by 0.17 eV on average (53% of their mean), as an offset and not a factor, though changes within a host were good to 28%."], "members": [{"member": "(0/-1)", "note": "-1 is never the stable charge. Its own record has further notes. In Si_As–v_Ga(0), Si has left its site. HSE06's, DD-r²SCAN's and r²SCAN's rest on an extended curve."}, {"member": "(-1/-2)", "note": "-1 is never the stable charge."}, {"member": "(-2/-3)", "note": "Its own record has further notes."}]}, {"quantity": "the classical barrier to capturing an electron, in eV, where the level is in the gap and the curves give one under 2.5", "methods_and_checks": ["DFT, in supercells of 120 to 224 sites, with the screened hybrid HSE06, r²SCAN with 1/ε∞ of exact exchange (DD-r²SCAN), the middle-range hybrid HISS and plain r²SCAN. Each has its own band edges and its own curves, along the line between the two charges' minima. A small v is a vacancy. These missed their lab check: half of 16 in HSE06 were 0.12 to 2.3 eV where the measured activation energy is under 0.09, so a high one doesn't show that the real capture is slow."], "members": [{"member": "(0/-1)", "note": "-1 is never the stable charge. Its own record has further notes. In Si_As–v_Ga(0), Si has left its site.", "HSE06": 0.06, "r²SCAN": 0.0}, {"member": "(-1/-2)", "note": "-1 is never the stable charge."}, {"member": "(-2/-3)", "note": "Its own record has further notes. HISS's rests on an extended curve.", "HSE06": 0.0, "DD-r²SCAN": 0.02, "HISS": 0.05, "r²SCAN": 0.01}]}]}